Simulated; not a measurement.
{"formula": "K2SrCdBi2", "space_group": "Pmc2_1", "property": "refractive index and optical absorption", "method": {"name": "r²SCAN+rVV10 by independent particles, moved to HSE06's gap, without excitons, local fields, phonons or spin–orbit coupling", "program": "dft"}, "notes": ["The remaining notes are on the crystal's structure and ground state.", "Without spin–orbit coupling, the gap in r²SCAN+rVV10 of a compound of Pb, Bi or Po can be far wider than the real one, as it is in PbTe and Bi₂Te₃.", "With spin–orbit coupling a gap in r²SCAN+rVV10 is usually too narrow, so it needn't be nearer the real one than the gap without."], "caution": "Some of these results are doubtful; see the notes after them.", "values": {"refractive_index_at_589_nm": null, "onset_of_direct_absorption_at_1_per_μm_eV": null}, "structure": {"cell": {"a": 5.033, "b": 10.001, "c": 8.319}, "sites": [["K", "2a", 0, 0.1631, 0], ["K", "2b", 0.5, 0.0756, 0.3155], ["Sr", "2a", 0, 0.4559, 0.347], ["Cd", "2b", 0.5, 0.3239, 0.6921], ["Bi", "2a", 0, 0.1821, 0.59], ["Bi", "2b", 0.5, 0.3882, 0.0629]], "relaxed_in": "r²SCAN+rVV10", "starting_structure": "a calculated one, made by putting other elements into a structure from the Materials Project or the Crystallography Open Database and relaxing it with the learned potential PET-OMat"}, "ground_state": {"method": "r²SCAN+rVV10", "program": "dft", "energy_above_hull_meV_per_atom": 0, "magnetic_order": "none"}, "notes_on_the_results": {"notes": ["The unshifted direct gap is under 0.15 eV. The dipoles grow as one over that gap, and a shift doesn't shrink them, so the absorption near the edge can be far too high. So none of the figures in these notes is given as a value.", "Optical spectrum by independent particles, in the DFT code with r²SCAN+rVV10, without excitons, local fields, phonons or spin–orbit coupling. Every transition is moved up by 0.08 eV, which makes the least direct gap 0.22 eV, as in HSE06. That is also its band gap.", "The transition across r²SCAN+rVV10's least direct gap, at Γ, is allowed: its Kane energy 2|p|²/m is 2.03 eV, as a mean over polarisations (0.00 along a, 0.00 along b and 6.1 along c). Another strong one lies only 0.05 eV higher, and isn't counted.", "Averaged over polarisations, absorption reaches 1 per μm (10⁴ cm⁻¹) at 0.37 eV, which is 0.15 eV above the band gap of 0.22 eV, and 10 per μm at 1.63 eV. At 589 nm (2.10 eV) it is 27 per μm.", "Some polarisation reaches 1 per μm at 0.27 eV, and at 0.62 eV all of them do, a spread of 0.35 eV. By axis, it is first reached at 0.33 eV along a, 0.62 eV along b and 0.27 eV along c.", "Up to 7 eV, the mean ε₂, smoothed by 0.1 eV, has peaks of 14 at 2.3 eV and 15 at 3.4 eV.", "With the ions held, the mean permittivity is 12.68 in the static limit, for a long-wave index of 3.56 and a birefringence of 0.394. At 589 nm the mean refractive index is 4.34 (4.62 along a, 3.92 along b and 4.45 along c), with a birefringence of 0.701. That photon's energy lies above the direct gap, so the index there is the real part of a complex one, and can change fast with the wavelength. The mean index doesn't rise from 656 nm to 486, where it is 3.89 and 3.34, so it has no Abbe number.", "Sunlight (AM1.5G) offers 69.0 mA/cm² above the band gap of 0.22 eV, of which a film 500 nm thick on a mirror, with no reflection at its front, absorbs 66.1. With only the radiative loss of a perfect absorber with that gap, the film's efficiency would be 1.9%.", "With Bi, spin–orbit coupling could lower the edge by anything from almost nothing to about 1.2 eV, and no value from this spectrum is corrected for that. If p, d or f levels of Bi form a band edge, spin–orbit coupling mixes them, which can shrink the spread between polarisations."], "on_the_method": {"known_error": "Our tests don't cover a spectrum that fails its checks."}}, "run_times": {"this_property": ["HSE06 single point (12 atoms, 32 k-points): 33 s on 16 vCPUs (Intel Xeon).", "HSE06 single point with band energies, 3 runs (12 atoms, 32 k-points, bands at 4 k-points): 27 to 81 s each on 16 vCPUs, summing to 3.0 min.", "r²SCAN+rVV10 single point with independent-particle optics (12 atoms, 90 k-points, 45-point k-mesh for the optics, 160 bands, k·p interpolation between the k-points): 3.9 min on 4 vCPUs (Intel Xeon).", "r²SCAN+rVV10 single point with independent-particle optics (12 atoms, 90 k-points, 1 k-point for the optics, 27 empty bands): 2.6 min on 4 vCPUs (Intel Xeon).", "Together these used 82 vCPU-minutes."]}}